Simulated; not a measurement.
{"formula": "LaPdAgIn", "space_group": "R3m", "property": "electric field gradients and quadrupole couplings", "method": {"name": "r²SCAN", "program": "our DFT code", "known_error": "In our tests on 74 crystals, 83 quadrupole couplings of various elements lay typically 10% from the measured ones, and within 25% four times in five, though small ones can be far off."}, "notes": ["The gradients are for atoms at rest. Vzz is the tensor's principal value of largest size. A coupling is the size of eQVzz/h, for the isotope's tabulated quadrupole moment Q (Stone, IAEA, INDC(NDS)-0833, 2021).", "Spin–orbit coupling is left out, which can move the gradients at and beside In. In our tests it moved some heavy elements' by next to nothing, and Bi's in Bi₂Se₃ by over half.", "The gradient at Pd is what is left of large parts that cancel. In our repeats of gradients over 0.3 × 10²¹ V/m² that passed our other checks, our DFT code's and VASP's sizes differed by over a quarter at 3 of 36 sites of Pd and 12 of 55 of Pt."], "caution": "Some of these results are doubtful; see the notes after them.", "values": {"sites": {"La": {"Vzz_1e21_V_per_m2": -4.04, "asymmetry": 0.0, "isotope": "139La", "quadrupole_coupling_size_MHz": 20.1, "highest_NQR_line_MHz": 4.31}, "Pd": {"Vzz_1e21_V_per_m2": 14.2, "asymmetry": 0.0, "isotope": "105Pd", "quadrupole_coupling_size_MHz": 227, "highest_NQR_line_MHz": 68.0}, "Ag": {"Vzz_1e21_V_per_m2": 4.29, "asymmetry": 0.0}, "In": {"Vzz_1e21_V_per_m2": 13.1, "asymmetry": 0.0, "Vzz_axis": "along c", "isotope": "115In", "quadrupole_coupling_size_MHz": 244, "highest_NQR_line_MHz": 40.7}}}, "structure": {"cell": {"a": 4.781, "c": 14.246}, "sites": [["La", "3a", 0, 0, 0], ["Pd", "3a", 0, 0, 0.2005], ["Ag", "3a", 0, 0, 0.7808], ["In", "3a", 0, 0, 0.5268]], "relaxed_in": "r²SCAN", "starting_structure": "a calculated one from the Alexandria database"}, "ground_state": {"method": "r²SCAN", "program": "our DFT code", "energy_above_hull_meV_per_atom": 72, "magnetic_order": "none"}, "notes_on_the_results": {"notes": ["By Löwdin's projections, In's p orbital along the axis of Vzz holds 0.77 electrons, and the two across it 0.85 each on average. These counts move charge from anions to cations, so they compare only between sites with like neighbours, and to about 0.03 electron. In our tests an imbalance of under 0.2 electron followed the gradient poorly.", "At La, Pd and Ag, a coarser mesh of k-points may change the gradient by up to a quarter, or by 0.04 × 10²¹ V/m² where it is small."]}, "run_times": {"this_property": ["Our DFT code, r²SCAN single point with electric field gradients, 2 runs (4 atoms): 18 s (17×17×17 k-mesh) and 39 s (12,096 k-points) on 16 vCPUs (AMD EPYC).", "Our DFT code, r²SCAN single point (4 atoms, 2,560 k-points): 45 s on 4 vCPUs (Intel Xeon).", "Together these used 18 vCPU-minutes."]}}